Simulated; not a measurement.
{"formula": "Pd2Cu2P", "space_group": "Ccc2", "property": "optical response and colour of a metal", "method": {"name": "r²SCAN", "program": "dft", "known_error": "In our tests on 21 metals, its reflectance near 633 nm missed the measured one by 4 percentage points in the median, but by 19 to 28 in copper, TiN and AuAl₂, and in an earlier test by 38 in VN."}, "notes": ["The spectrum is that of independent particles, without local fields or spin–orbit coupling. The free electrons' damping isn't calculated, but taken as 0.1 eV. The transitions between bands are smeared by 0.1 eV, and their lifetimes, which would smooth peaks and dips, are left out.", "A reflectance is a flat surface's at normal incidence, and the colour is that of its mirror reflection in daylight. They and ε are means over polarisations. The film is free-standing and has that mean ε, and the sunlight is AM1.5G. The sphere is far smaller than the wavelength, and a value for a range is a mean over photon energy.", "r²SCAN puts the filled d bands of Cu too high, so any transitions from them begin too low, in a true metal by some tenths of an eV.", "The lowest plasmon is taken as the first energy at which ε₁ rises through zero with an ε₂ under 2, or under 5 if that zero is sharp. The strongest peak of energy loss can lie far higher. Over 8 eV ε₁ often grazes zero, so the plasmon can be many eV wide, and another zero could have counted. Its energy hasn't been tested against measurement."], "values": {"unscreened_plasma_energy_of_free_electrons_eV": 3.3, "least_unscreened_plasma_energy_over_polarisations_eV": 2.31, "polarisation_of_plasmon_and_onset": "along b", "lowest_plasmon_eV": 16.83, "interband_onset_eV": null, "reflectance_percent": {"450 nm": 47, "550 nm": 47, "633 nm": 47, "650 nm": 47}, "permittivity_at_633_nm": {"ε1": 6.3, "ε2": 18}, "interband_ε2": {"0.5 eV": 45, "0.75 eV": 40, "1 eV": 28, "1.25 eV": 21, "1.5 eV": 14, "2 eV": 18, "3 eV": 14, "5 eV": 6.7}, "colour_CIELAB": {"L*": 74, "a*": -1, "b*": 1, "C*": 1}, "sunlight_absorbed_by_an_opaque_piece_percent": 48, "daylight_through_a_10_nm_film_percent": 25, "width_of_hyperbolic_range_eV": 0.0, "absorption_of_a_small_sphere_in_water_um2_per_um3": {"400 to 700 nm": 14, "700 to 1350 nm": 6.9}, "mean_interband_ε2_from_800_to_2500_nm": 29}, "structure": {"cell": {"a": 6.892, "b": 7.212, "c": 5.46}, "sites": [["Pd", "8d", 0.2028, 0.0524, 0], ["Cu", "8d", 0.0486, 0.3035, 0.3235], ["P", "4c", 0.25, 0.25, 0.6553]], "relaxed_in": "r²SCAN", "starting_structure": "a calculated one from the Materials Project"}, "ground_state": {"method": "r²SCAN", "program": "dft", "energy_above_hull_meV_per_atom": 6, "magnetic_order": "none"}, "notes_on_the_results": {"notes": ["The free electrons' plasma energy is 3.30 eV (3.7 along a, 3.7 along b and 2.3 along c). The plasmon is given for light polarised along b, where the crystal conducts best. That polarisation's ε₁ first rises through zero at 1.43 eV, but with an ε₂ of 18 that is too damped to count as a plasmon. The lowest zero that is sharp, or has little loss, is the plasmon at 16.83 eV.", "Up to 8 eV, the mean ε₂ of the transitions between bands has a local peak of 18 at 2.3 eV. For light polarised along b, the ε₂ of the transitions between bands is already over 1 at 0.3 eV, the lowest energy that is looked at, so no onset is given. A clear window, in which it stays under 1 just above the plasmon, is looked for only where the plasmon lies under 5 eV.", "At 633 nm, depending on the polarisation, it reflects 42% along a, 50% along b and 50% along c, a contrast of 7 points by the unrounded values.", "Between 0.5 and 5 eV, a small sphere of it in water absorbs with its most prominent peak at 1.46 eV, where its cross-section for each volume is 10 μm² per μm³ and ε is −1.1 + 11i for the polarisation that absorbs most. By 5 eV that cross-section has risen further, to 69. The sphere's plasmon needs ε₁ near −3.5 and a small ε₂.", "From 5.52 eV to 6.76 eV, ε₁ is negative for one polarisation and positive for another, and that is the widest of several such stretches. But to count as hyperbolic it has to be larger in size than ε₂ in both, and no such range is 0.05 eV wide. Within that stretch it comes nearest at 6.31 eV, where ε is 0.26 + 4.7i along a, −0.28 + 5.1i along b and 0.10 + 5.3i along c."]}, "run_times": {"this_property": ["r²SCAN single point with independent-particle optics (10 atoms, 500 k-points, 143 bands, k·p interpolation between the k-points): 3.7 min on 4 vCPUs (Intel Xeon)."]}}